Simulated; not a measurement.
{"formula": "Nb2CoB2", "space_group": "P4/mbm", "property": "electric field gradients and quadrupole couplings", "method": {"name": "r²SCAN", "program": "dft", "known_error": "In our tests on 74 crystals, none a known magnet or with a U, 83 quadrupole couplings lay typically 10% from the measured ones, but small ones can be far off, and in four salts with nearly degenerate d orbitals Fe's Mössbauer splittings were mostly 1.6 to 3 times too large."}, "notes": ["The gradients are for atoms at rest. Vzz is the tensor's principal value of largest size. A coupling is the size of eQVzz/h, for the isotope's tabulated quadrupole moment Q (Stone, IAEA, INDC(NDS)-0833, 2021).", "The gradients are those of the magnetic state, whose order, uneven filling of the orbitals or slight distortion can give a site a gradient or an asymmetry that the structure's symmetry forbids. Where it makes a site's atoms differ, the largest is given. An NQR line leaves out the hyperfine field of that order, which would split it.", "The remaining notes are on the crystal's structure and ground state.", "r²SCAN puts the magnetic metals Cr, Fe and Co too low in energy beside many of their compounds, so one that has been made can seem unstable, most of all where that element is among its competing phases.", "r²SCAN can give a metal moments that are too large, or that the real one lacks, and can choose the wrong order."], "caution": "Some of these results are doubtful; see the notes after them.", "values": {"sites": {"Nb": {"Vzz_1e21_V_per_m2": 4.12, "asymmetry": 0.87, "isotope": "93Nb", "quadrupole_coupling_size_MHz": 31.9, "highest_NQR_line_MHz": 4.98}, "Co": {"Vzz_1e21_V_per_m2": 0.52, "asymmetry": 0.0, "isotope": "59Co", "quadrupole_coupling_size_MHz": 5.26, "highest_NQR_line_MHz": 1.13}, "B": {"Vzz_1e21_V_per_m2": 0.31, "asymmetry": 0.94, "Vzz_axis": "at right angles to c", "isotope": "11B", "quadrupole_coupling_size_MHz": 0.307, "highest_NQR_line_MHz": 0.174}}}, "structure": {"cell": {"a": 5.866, "c": 3.292}, "sites": [["Nb", "4g", 0.1817, 0.6817, 0], ["Co", "2b", 0, 0, 0.5], ["B", "4h", 0.3922, 0.8922, 0.5]], "relaxed_in": "r²SCAN", "starting_structure": "a calculated one from the Alexandria database"}, "ground_state": {"method": "r²SCAN", "program": "dft", "energy_above_hull_meV_per_atom": 17, "magnetic_order": "ferromagnetic"}, "notes_on_the_results": {"notes": ["By Löwdin's projections, B's p orbital along the axis of Vzz holds 0.93 electrons, and the two across it 0.90 each on average. These counts move charge from anions to cations, so they compare only between sites with like neighbours, and to about 0.03 electron. In our tests an imbalance of under 0.2 electron followed the gradient poorly.", "At Nb and Co, a coarser mesh of k-points may change the gradient by up to a quarter, or by 0.04 × 10²¹ V/m² where it is small.", "Where the asymmetry is near 1, Vzz's sign and axis say little."]}, "run_times": {"this_property": ["r²SCAN single point with electric field gradients, 2 runs (10 atoms, spin-polarised): 33 s (1,620 k-points) and 60 s (3,332 k-points) on 16 vCPUs (AMD EPYC).", "r²SCAN single point (10 atoms, 720 k-points, spin-polarised): 59 s on 4 vCPUs (AMD EPYC).", "Together these used 29 vCPU-minutes."]}}